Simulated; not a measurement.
{"step": "cyclo[C(CHCH)CHCHCHCH]* → cyclo[C(CHC)CHCHCHCH]* + H*", "face": "Mo(110)", "about": "Part of a network of reactions for the thermal atomic layer deposition of Mo on itself. The slab was cut from the crystal at rev-vdW-DF2's lattice (a = 3.149 Å), and is 6.7 Å thick, with its lowest 50% of atoms held. In rev-vdW-DF2's tests of this slab with Cl, CO and an adatom, a finer k-mesh than the energies' moved an energy of adsorption by up to 0.03 eV (1.5%), a wider cell (where the site was the same) by 0.02 eV (0.8%), and more held layers by 0.02 eV (0.9%), where the percentages are of those energies' mean size. ", "method": "Plane-wave PAW DFT in our DFT code. rev-vdW-DF2 made the structures and vibrations, from starts that learned potentials proposed, and r²SCAN+rVV10, optB88-vdW and RPBE are single points on those structures. optB88-vdW is close kin to rev-vdW-DF2, so their agreement shows little, and RPBE has no dispersion, so it binds large fragments too weakly. A star marks what is adsorbed. Each fragment is alone in its cell on a clean face, where a film that grows is crowded and rough. Energies are electronic, with no zero-point energy unless they say so. The slab is Mo64, with its lowest 32 atoms held, in a cell of 1.12 nm² by 22.5 Å, with a dipole correction. Its k-mesh is 2×2 shifted for structures and 3×3 for energies, which are extrapolated from a Gaussian smearing of 0.2 eV. Each energy had a search for lower electronic states. rev-vdW-DF2's also tested for a magnet, and the other methods have spin only where it found one. Wavenumbers are with the slab held still, so by the reduced mass the stretch of a bond to one of its atoms is too low, by up to about half where that atom is much the lighter. Reactants and products are each at their lowest found, and apart, from runs that aren't among those timed here. Atoms count as bonded within 1.22 times the sum of their covalent radii plus 0.1 Å, and hollows of different stacking aren't told apart.", "search": "The learned potential PET-MAD began 18 scans and 40 guesses with the bonds half made, and refined the lowest, which it also tried at 24 other places. Another learned potential climbed from 32 copies of the lowest tops. DFT tried 4 of the lowest paths, and a lower one may exist. Moves between sites and conformers are taken to be faster than the step. One calculator jumped between all these structures, which is the likely cause of any warning on its trajectory's energy.", "known_errors": ["Against 15 barriers of small molecules on Ru, Rh, Ir and NiAl, derived from measurements (three are those of functionals that match molecular beams, one of them RPBE), the mean absolute error was 0.41 eV (46% of the mean size) in rev-vdW-DF2, 0.50 (55%) in r²SCAN+rVV10, 0.35 (39%) in optB88-vdW and 0.16 (18%) in RPBE. On average rev-vdW-DF2 put the 7 from the gas 0.56 eV (77%) too low, the 5 splittings on the surface 0.29 eV (31%) too low and the 3 recombinations 0.28 eV (22%) too high. In rev-vdW-DF2, 29 differences between them of over 0.2 eV (0.87 on average) were 58% off, and 86% had the right sign. So rev-vdW-DF2 missed our pass mark (0.2 eV and 25%, with differences under 50% off and 85% right in sign). RPBE met it. Trends between faces are barely tested. No measured case had a halogen, a precursor or a large ligand, or was on Mo or a silicide.", "A random 162 steps were searched again on PET-MAD alone, about three times as hard and from another seed. In rev-vdW-DF2 its top was over 0.1 eV lower (about 14% of a typical barrier) in 24, and that much higher in 11. Only 10 of the lower ones were converged saddles that lead to the products, and those were at most 0.5 eV lower.", "As a test of the program alone, VASP made r²SCAN+rVV10 single points on the same structures for 1099 steps of smaller fragments without spin. Its barriers differed from our DFT code's by a mean 0.004 eV (0.6% of their mean size), and by at most 0.03."], "outcome": "The top is a saddle that was converged on DFT's forces, with a negative curvature along its mode. DFT relaxations from its two sides gave the structures before and after it. Those could stop at 0.05 eV/Å, so either may be a shelf and no true minimum.", "top_above_the_reactants_eV": {"rev-vdW-DF2": 0.64, "r²SCAN+rVV10": 0.71, "optB88-vdW": 0.63, "RPBE": 0.62, "range": "0.09 eV, 14% of their mean size (0.08 eV without RPBE)"}, "reaction_energy_eV": {"rev-vdW-DF2": -0.25, "r²SCAN+rVV10": -0.31, "optB88-vdW": -0.25, "RPBE": -0.24, "range": "0.07 eV, 27% of their mean size (0.06 eV without RPBE)", "signs": "agree"}, "rates": {"about": "By transition-state theory, at kT/h over the highest in free energy of the top and the two sides, with no tunnelling, diffusion or count of equivalent paths. Where two fragments meet, a constant is per site, and is to be multiplied by both coverages. The adsorbate's atoms vibrate harmonically on a rigid slab, with imaginary modes and those under 50 cm⁻¹ raised to that, which understates the entropy of what is loosely bound.", "°C": [200, 300, 400], "forward": {"rev-vdW-DF2_zero_point_change_to_the_top_eV": -0.11, "rev-vdW-DF2_prefactor_over_the_top_at_300_°C_per_s": "1.3e+13", "log10_rate_constant_per_s": {"rev-vdW-DF2": [7.3, 8.4, 9.1], "r²SCAN+rVV10": [6.6, 7.8, 8.6], "optB88-vdW": [7.5, 8.5, 9.2], "RPBE": [7.5, 8.6, 9.3], "range": [0.9, 0.8, 0.7], "range_without_RPBE": [0.9, 0.7, 0.6]}}, "backward": {"rev-vdW-DF2_zero_point_change_to_the_top_eV": -0.02, "rev-vdW-DF2_prefactor_over_the_top_at_300_°C_per_s": "1.5e+13", "log10_rate_constant_per_s": {"rev-vdW-DF2": [3.7, 5.4, 6.6], "r²SCAN+rVV10": [2.4, 4.3, 5.7], "optB88-vdW": [3.9, 5.6, 6.8], "RPBE": [4.1, 5.7, 6.9], "range": [1.7, 1.4, 1.2], "range_without_RPBE": [1.5, 1.3, 1.1]}}}, "in_rev-vdW-DF2": {"apart": {"cyclo[C(CHCH)CHCHCHCH]*": "C to 3 Mo; C to 2 Mo (×3); C to 1 Mo (×3)", "cyclo[C(CHC)CHCHCHCH]*": "C to 3 Mo; C to 2 Mo (×3); C to 1 Mo (×3)", "H*": "H to 3 Mo"}, "along_the_path": {"before": {"eV_against_the_top_on_the_structures_mesh": -0.53, "parting_C1–H2_Å": 1.15, "bonded": "C to 3 Mo; H to 1 Mo; C to 1 Mo (×4); C to 2 Mo (×2)"}, "top": {"eV_against_the_top_on_the_structures_mesh": 0.0, "parting_C1–H2_Å": 1.72, "bonded": "C to 3 Mo; H to 1 Mo; C to 1 Mo (×4); C to 2 Mo (×2)"}, "after": {"eV_against_the_top_on_the_structures_mesh": -0.85, "parting_C1–H2_Å": 2.8, "bonded": "C to 3 Mo; H to 3 Mo; C to 1 Mo (×4); C to 2 Mo (×2)"}}, "at_the_top": {"bonds_to_the_slab_Å": {"C1–Mo(s)": [2.1, 2.14, 2.23], "H2–Mo(s)": [1.77], "C3–Mo(s)": [2.24], "C5–Mo(s)": [2.53], "C6–Mo(s)": [2.27], "C8–Mo(s)": [2.51, 2.52], "C10–Mo(s)": [2.4, 2.58], "C12–Mo(s)": [2.2]}, "own_bonds_Å": {"C1–C3": 1.44, "C3–C5": 1.45, "C5–C6": 1.47, "C6–C8": 1.46, "C8–C10": 1.47, "C5–C12": 1.45, "C10–C12": 1.46}, "bader_charge_e": -1.75, "bader_charges_e": {"C1": -0.71, "C3": -0.15, "C5": -0.11, "C6": -0.21, "C8": -0.23, "C10": -0.23, "C12": -0.2}, "work_function_eV": {"clean": 4.84, "with_it": 4.31}, "d_band_centre_of_the_bonded_atoms_when_clean_eV": -0.21, "largest_move_of_a_slab_atom_Å": 0.14, "wavenumbers_cm-1": "881i 126 152 198 224 305 323 338 458 469 495 540 563 571 645 662 696 730 752 757 855 882 926 955 1013 1117 1134 1177 1234 1261 1279 1307 1367 1672 3019 3069 3073 3091 3098", "structure_Å": "C1 0.00 0.00 1.44; H2 -1.26 1.12 1.82; C3 1.05 0.61 2.22; H4 0.88 1.53 2.79; C5 2.35 -0.01 2.23; C6 3.66 0.66 2.28; H7 3.82 1.60 2.81; C8 4.68 -0.39 2.21; H9 5.66 -0.27 2.66; C10 3.99 -1.69 2.20; H11 4.44 -2.59 2.61; C12 2.55 -1.45 2.28; H13 1.85 -2.12 2.78; Mo(s) -0.27 -1.60 0.11; Mo(s) -1.32 0.97 0.05; Mo(s) 1.48 0.89 0.04; Mo(s) 4.24 0.90 0.10; Mo(s) 5.16 -1.66 0.10; Mo(s) 2.50 -1.74 0.10"}}, "run_times": ["a search for a fragment's poses with the learned potential PET-MAD (77 atoms): 408 s on 16 vCPUs (AMD EPYC).", "a search for a step's saddles with the learned potential PET-MAD (77 atoms): 358 s on 16 vCPUs (AMD EPYC).", "rev-vdW-DF2 search for a saddle and its ends in our DFT code, with the learned potential PET-MAD choosing the steps, 2 runs (77 atoms): 594 to 2,006 s each on 16 vCPUs (AMD EPYC, Intel Xeon).", "rev-vdW-DF2 relaxation of a slab in our DFT code (64 atoms): 29 s on 16 vCPUs (AMD EPYC).", "rev-vdW-DF2 single point on a slab in our DFT code, with a search for lower electronic states, 3 runs (64 to 77 atoms): 19 to 295 s each on 16 vCPUs (AMD EPYC).", "r²SCAN+rVV10 single point on a slab in our DFT code, with a search for lower electronic states, 2 runs (64 to 77 atoms): 123 to 166 s each on 16 vCPUs (AMD EPYC).", "optB88-vdW single point on a slab in our DFT code, with a search for lower electronic states, 2 runs (64 to 77 atoms): 37 to 41 s each on 16 vCPUs (AMD EPYC).", "RPBE single point on a slab in our DFT code, with a search for lower electronic states, 2 runs (64 to 77 atoms): 32 to 40 s each on 16 vCPUs (AMD EPYC).", "searches for saddles and their ends with a learned potential, and not DFT (77 atoms): 20 s on one shared H100.", "rev-vdW-DF2 force constants of an adsorbate by finite differences in our DFT code, 3 runs (77 atoms): 375 to 453 s each on 16 vCPUs (AMD EPYC)."]}